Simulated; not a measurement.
{"formula": "C8H16MnN6O8", "space_group": "P2_1/c", "property": "Bader charges", "method": {"name": "r²SCAN+rVV10, with Bader's analysis of the density", "program": "our DFT code", "known_error": "In our tests on over 100 crystals, our DFT code's and VASP's mean charges of an element differed by 0.01 e in the median, and by about 0.3 e at most, in perchlorates, where our DFT code's match a calculation with all the electrons."}, "notes": ["Sites are numbered by element in the order of the structure's list, and are given only where an element's atoms differ by 0.05 e or more.", "A Bader charge is not an oxidation state: in a salt it's usually smaller, and in an alloy it also counts how the atoms share the space.", "Our own script averages the atoms' charges, and gives any maximum of the density on a bond between two like atoms of a non-metal or metalloid to those atoms.", "The remaining notes are on the crystal's structure and ground state.", "Without a U, the gap in r²SCAN+rVV10 of a compound with moments on an open d shell can be several times too narrow.", "r²SCAN+rVV10 can choose the wrong magnetic order, or give one to a crystal that really has none."], "caution": "The crystal's structure or ground state is in some doubt; see the notes after the results.", "structure": {"cell": {"a": 9.436, "b": 7.278, "c": 12.268, "beta": 115.56}, "sites": [["Mn", "2a", 0, 0, 0], ["C", "4e", 0.3597, 0.0734, 0.83], ["C", "4e", 0.3842, 0.7386, 0.8497], ["C", "4e", 0.3852, 0.0606, 0.1039], ["C", "4e", 0.4542, 0.5833, 0.3571], ["O", "4e", 0.0084, 0.0934, 0.17], ["O", "4e", 0.0548, 0.7231, 0.0803], ["O", "4e", 0.1974, 0.9934, 0.4845], ["O", "4e", 0.2371, 0.7231, 0.8162], ["N", "4e", 0.2502, 0.045, 0.0696], ["N", "4e", 0.2822, 0.2048, 0.8088], ["N", "4e", 0.4738, 0.5884, 0.877], ["H", "4e", 0.0846, 0.6465, 0.3265], ["H", "4e", 0.1001, 0.1667, 0.2215], ["H", "4e", 0.1151, 0.6458, 0.0478], ["H", "4e", 0.1223, 0.7398, 0.1673], ["H", "4e", 0.1159, 0.0885, 0.4523], ["H", "4e", 0.2004, 0.5677, 0.9143], ["H", "4e", 0.4184, 0.0339, 0.367], ["H", "4e", 0.4065, 0.0889, 0.5836]], "relaxed_in": "r²SCAN+rVV10", "starting_structure": "a measured one from the Crystallography Open Database"}, "values": {"mean_charges_e": {"Mn": 1.61, "C": 0.9, "O": -1.28, "N": -1.36, "H": 0.6}, "charges_of_unlike_sites_e": {"C1": 0.93, "C2": 1.49, "C3": 0.92, "C4": 0.24, "N1": -1.4, "N2": -1.36, "N3": -1.32, "H1": 0.64, "H2": 0.64, "H3": 0.65, "H4": 0.64, "H5": 0.63, "H6": 0.63, "H7": 0.47, "H8": 0.51}, "mean_basin_volumes_Å3": {"Mn": 10.0, "C": 8.8, "O": 17.8, "N": 19.4, "H": 2.0}}, "ground_state": {"method": "r²SCAN+rVV10", "program": "our DFT code", "energy_above_hull_meV_per_atom": 167, "magnetic_order": "ferromagnetic", "kind_of_order_is_decided_in_this_method": false}, "notes_on_the_results": {"notes": ["The basins leave out 2% of the cell, where the density is under 0.001 electrons per bohr³.", "The remaining notes are on the crystal's structure and ground state.", "Its volume ends 7% smaller than in the measured structure from which it began. The calculation leaves out thermal and zero-point expansion.", "The magnetic order is undecided, since the lowest states are too close to rank with confidence. The spins lie 7.1 Å or more apart and hardly couple, so they would be paramagnetic at all but the lowest temperatures."]}, "run_times": {"this_property": ["Our DFT code, r²SCAN+rVV10 single point with Bader charges (78 atoms, 60 k-points, spin-polarised): 3.0 min on 16 vCPUs (Intel Xeon)."]}}